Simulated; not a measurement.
{"formula": "ScPd3Sn2", "space_group": "Cmmm", "property": "orbital make-up of the electronic states", "method": {"name": "r²SCAN, with Löwdin's projections of the states", "program": "our DFT code", "known_error": "In our tests on 61 crystals, our DFT code and VASP agreed within 0.05 eV on a centre and 1 point on a share nine times in ten, but another choice of orbitals often changes a share by 10 to 60% of itself, and typically moves a centre by 0.1 eV, or by 0.3 for an early metal's d and 0.7 for a metal's p."}, "notes": ["Our DFT code projects the states on free atoms' orbitals, made orthogonal by Löwdin's method, and our own script averages over energy, so counts and shares are approximate.", "A shell's centre is the mean energy of the middle 80% of its filled states, over all its element's atoms, and its marks are the means around their 10% and 90% points. Its count includes its share of the bonds, so a formally empty shell has one too.", "Energies are from the Fermi level, and states are counted down to −12 eV, or −17 for Sc 3d, Sn 5s and Sn 5p. A shell may have gaps between its marks, so its centre is a mean and needn't be a level. Weight in a distant band can pull a mark far out, and the centre too.", "Densities of states are of both spins, and are converged to about 5%, except beside narrow peaks and in dips. Those at the Fermi level are averaged over about 0.1 eV, so beside a steep edge they take in its tail.", "The rest of the states lies in shells that aren't named, such as most elements' outer s, or in no orbital, as between the atoms. Most metals' empty p shells aren't projected on, so their neighbours' counts and shares take in part of that weight.", "The d shell of Sc is wide enough to take in part of the neighbours' states, so its weight in the filled states and at the Fermi level can be too high.", "These states are calculated without spin–orbit coupling, which would split Sn 5p."], "structure": {"cell": {"a": 4.748, "b": 14.157, "c": 6.456}, "sites": [["Sc", "4i", 0, 0.1625, 0], ["Pd", "4k", 0, 0, 0.2396], ["Pd", "8n", 0, 0.3273, 0.2322], ["Sn", "2b", 0.5, 0, 0], ["Sn", "2c", 0.5, 0, 0.5], ["Sn", "4j", 0, 0.1682, 0.5]], "relaxed_in": "r²SCAN", "starting_structure": "a calculated one from the Alexandria database"}, "values": {"filled_shells": {"Sc 3d": {"electrons_per_atom": 1.7, "centre_eV": -2.75, "lower_mark_eV": -5.2, "upper_mark_eV": -0.4}, "Pd 4d": {"electrons_per_atom": 9.4, "centre_eV": -3.48, "lower_mark_eV": -4.8, "upper_mark_eV": -2.0}, "Sn 5s": {"electrons_per_atom": 1.5, "centre_eV": -7.54, "lower_mark_eV": -10.1, "upper_mark_eV": -1.2}, "Sn 5p": {"electrons_per_atom": 2.7, "centre_eV": -3.72, "lower_mark_eV": -7.0, "upper_mark_eV": -0.7}}, "states_at_the_fermi_level_per_eV_per_atom": 0.4, "mean_states_per_eV_per_atom_in_ranges_from_the_fermi_level": {"−1.5 to 0 eV": 0.52, "−0.3 to 0 eV": 0.36, "0 to 0.3 eV": 0.36, "0 to 1.5 eV": 0.44}, "shares_at_the_fermi_level_percent": {"Sn 5p": 31, "Sc 3d": 23, "Pd 4d": 22, "Sn 5s": 11, "the rest": 12}, "states_at_the_fermi_level_per_eV_per_atom_of_its_element": {"Sc 3d": 0.56, "Pd 4d": 0.18, "Sn 5s": 0.14, "Sn 5p": 0.37}}, "ground_state": {"method": "r²SCAN", "program": "our DFT code", "energy_above_hull_meV_per_atom": 124, "magnetic_order": "none"}, "notes_on_the_results": {"notes": ["Within 1.5 eV of the Fermi level the density of states, per eV and atom and averaged over about 0.1 eV, is highest (0.70) at −1.15 eV. It stays above half of that from −1.78 to +0.13 eV, which reaches beyond those 1.5 eV. Within 1.5 eV of the Fermi level it is lowest (0.32) at +0.30 eV."]}, "run_times": {"this_property": ["Our DFT code, r²SCAN single point with density of states (12 atoms, 384 k-points, 2,250-point k-mesh for the density of states): 92 s on 16 vCPUs (Intel Xeon)."]}}